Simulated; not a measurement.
{"formula": "Zr6FeAl2", "space_group": "P-62m", "property": "surface energy and work function", "of": {"face": "(1 0 -1 0)", "termination": "Zr, with Al at 0.45 Å beneath it as cut"}, "method": {"name": "r²SCAN on a slab", "program": "dft", "known_error": "In our r²SCAN tests on four faces of Fe and Ni, work functions were 0.25 to 1.0 eV too low, and Fe's mean surface energy matched measurement; other magnets' are untested."}, "notes": ["The slab was started in the crystal's magnetic order, and no other was tried at the face.", "The surface stress is rough: in our test on one face of a metal, it went from 0.8 to 1.9 N/m with the mesh and the thickness.", "The moments are sizes, for each element's outermost atoms, however deep those lie. Each is within a sphere whose radius is about 0.4 of its atom's shortest bond, so a change in that bond at the face changes the value by that alone.", "The cut breaks 22.7 Zr–Al (2.95 to 3.03 Å) and 15.1 Zr–Zr (3.25 Å) bonds per nm², for the two new faces together.", "The slab is bare and stoichiometric. A learned potential (PET-OMat) chose its cut and starting positions, from which r²SCAN relaxed it. A reconstruction may have been missed, and no other thickness was tried.", "The remaining notes are on the crystal's structure and ground state.", "r²SCAN puts the magnetic metals Cr, Fe and Co too low in energy beside many of their compounds, so one that has been made can seem unstable, most of all where that element is among its competing phases.", "A non-collinear magnetic order, of which none was calculated, may be lower.", "r²SCAN can give a metal moments that are too large, or that the real one lacks, and can choose the wrong order."], "values": {"surface_energy_J_per_m2": 1.76, "work_function_eV": 3.87, "tensile_surface_stress_averaged_over_directions_N_per_m": 1.2, "outer_atoms_move_out_from_slab_middle_A": {"Zr": -0.14}, "moment_within_spheres_of_topmost_atoms_μB": {"Fe": 1.35}, "their_moment_within_spheres_in_the_crystal_μB": {"Fe": 1.46}}, "structure": {"cell": {"a": 7.952, "c": 3.332}, "sites": [["Zr", "3f", 0.3975, 0, 0], ["Zr", "3g", 0.7493, 0, 0.5], ["Fe", "1a", 0, 0, 0], ["Al", "2d", "1/3", "2/3", 0.5]], "relaxed_in": "r²SCAN", "starting_structure": "a measured one from the Crystallography Open Database", "slab": {"atoms": 18, "thickness_A": 13.8, "surface_cell": {"a": 3.33, "b": 7.95, "gamma": 90.0}}}, "ground_state": {"method": "r²SCAN", "program": "dft", "energy_above_hull_meV_per_atom": 40, "magnetic_order": "antiferromagnetic"}, "run_times": {"this_property": ["The learned potential PET-OMat, first guess at the structure, which DFT may not use (18 atoms): 8 s on 4 vCPUs (Intel Xeon).", "The learned potential PET-OMat, screening and relaxations of candidate slabs, 3 runs (at most 96 atoms): from 37 s (1 face) to 95 s (8 faces) on 16 vCPUs, summing to 2.9 min.", "r²SCAN relaxation in a fixed cell, 4 runs (spin-polarised, cell with vacuum): from 2.0 min (18 atoms, 55 k-points, 6 steps) to 16 min (72 atoms, 15 k-points, 10 steps) on 16 vCPUs (AMD EPYC), summing to 31 min.", "r²SCAN single point, 5 runs (spin-polarised): from 86 s (18 atoms, 595 k-points) to 3.8 min (36 atoms, 68 k-points, cell with vacuum) on 16 vCPUs (AMD EPYC), summing to 10 min.", "r²SCAN single point, 2 runs (72 atoms, 28 k-points, spin-polarised, cell with vacuum): 4.7 to 8.0 min each on 32 vCPUs (AMD EPYC).", "Together these used 19 vCPU-hours.", "These runs were for 4 cuts of its faces together."]}}